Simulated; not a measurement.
{"formula": "Be2Sn2As3P", "space_group": "C2", "property": "point defect", "of": {"defect": "C on P's site"}, "method": {"name": "r²SCAN supercell at one k-point, searched from several starting structures in PBEsol, corrected for its size, and set against HSE06's band edges", "program": "VASP 6.6.1, with our DFT code for the band edges and the permittivity, and pydefect 0.10.1 for the correction", "known_error": "Twenty-four acceptors' levels were 0.26 eV from measured ones on average, and mostly too deep; formation energies were 0.5 eV off for Schottky and Frenkel pairs, nearly all in halides, and a like calculation of neutral oxygen vacancies was 0.8 eV off."}, "notes": ["Charges from +1 to −1 were calculated, in a supercell of 48 atoms whose images lie 10.4 Å apart. There, at one mean-value k-point, away from Γ, VASP relaxed ten defect structures with PBEsol, and then, with r²SCAN, the best at each charge that the defect held. A relaxation stops, often at its first step in the second functional, once it is predicted to gain under 4 meV more in the first or 8 meV in the second, and that gain is counted. One that runs out of steps may have up to 50 meV left. The size correction (after Kumagai and Oba) uses a static permittivity of 12.8 to 13.1 by axis.", "Only the nearest neighbours are listed, so longer bonds may be left out."], "caution": "Some of these results are doubtful; see the notes after them.", "values": {"host_band_gap_eV": 1.36, "stable_charges": [0, -1], "transition_levels": [{"charges": "0/-1", "above_valence_band_eV": 0.03, "below_conduction_band_eV": 1.33, "kind": "shallow acceptor"}], "formation_energy_with_fermi_level_at_valence_band_top_eV": {"0": 2.72, "-1": 2.74}, "formation_energy_with_fermi_level_in_mid_gap_eV": 2.06, "growth_for_these_energies": {"favours_the_defect": "most", "chemical_potentials_from_elements_at_0_K_eV": {"C": 0.0, "P": -0.38}, "in_equilibrium_with": ["elemental C", "solid BeP₂ from the Materials Project", "solid Be₂C from the Materials Project"]}}, "structure": {"cell": {"a": 12.473, "b": 5.562, "c": 5.561, "beta": 116.28}, "sites": [["Be", "4c", 0.1214, 0, 0.3804], ["Sn", "4c", 0.1241, 0.4876, 0.87], ["As", "2a", 0, 0.7955, 0], ["As", "4c", 0.2499, 0.7439, 0.6952], ["P", "2b", 0, 0.1954, 0.5]], "relaxed_in": "r²SCAN", "starting_structure": "a calculated one from the Open Quantum Materials Database"}, "ground_state": {"method": "r²SCAN", "program": "our DFT code", "energy_above_hull_meV_per_atom": 3, "magnetic_order": "none"}, "notes_on_the_results": {"notes": ["Aligned by the mean electrostatic potential, HSE06's valence-band top lies 0.21 eV below r²SCAN's, and its conduction-band bottom 0.16 eV above r²SCAN's, whose gap is 0.99 eV with the supercell's settings. These values leave out spin–orbit coupling, which narrows the ground state's gap by 0.09 eV. Unless it is said below, a deep level stays put while those edges move, so its depth changes by that edge's shift.", "The level (0/−1) is shallow: no deeper state of its hole was found by a search that began in PBEsol, and a hydrogen-like model with a calculated band mass of 0.34 free-electron masses binds it by roughly 0.028 eV.", "At a charge of −1, it has 2 Be at 1.82 Å and 2 Sn at 2.20 Å, where P had 2 Be at 2.19 Å and 2 Sn at 2.54 Å.", "These energies put the crystal 3 meV per atom above its competing phases of other formulas, which is within the functional's error, so it is taken as level with them, which narrows the chemical potentials' range or fixes them.", "With the Fermi level at the valence-band top, the formation energy is 5.99 eV at a charge of +1. By these runs that charge is never stable, and in a larger cell the defect may not keep it.", "The remaining notes are on the crystal's structure and ground state.", "At its size, the gap in r²SCAN is typically 20 to 40% too narrow, by our tests, and can be under half the real one."]}, "run_times": {"this_property": ["Our DFT code, r²SCAN single point (8 atoms, 48 k-points): 5 s on 4 vCPUs (AMD EPYC 9R45).", "Our DFT code, HSE06 single point with band energies (8 atoms, 5×5×5 k-mesh, bands at 3 k-points): 2.9 min on 16 vCPUs (AMD EPYC).", "Our DFT code, r²SCAN single point with band energies (8 atoms, 135 k-points, bands at 4 k-points): 10 s on 4 vCPUs (Intel Xeon 6975P-C).", "Our DFT code, r²SCAN DFPT Γ-point phonons, permittivity and Born charges with their ground state (8 atoms, 128 k-points, 432-point k-mesh for the density and further k-points of its own for the field's response): 55 s on 16 vCPUs (AMD EPYC).", "pydefect, finite-size charge corrections, 9 runs: 2 to 3 s each on 4 vCPUs (AMD EPYC), summing to 20 s.", "Its runs, timed or not, include those on the perfect crystal, and any on an element, but not those behind its hull of competing phases."]}}